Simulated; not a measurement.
{"formula": "CaNi2GeAs", "space_group": "I4mm", "property": "electric field gradients and quadrupole couplings", "method": {"name": "r²SCAN", "program": "our DFT code", "known_error": "In our tests on 74 crystals, 83 quadrupole couplings of various elements lay typically 10% from the measured ones, and within 25% four times in five, though small ones can be far off."}, "notes": ["The gradients are for atoms at rest. Vzz is the tensor's principal value of largest size. A coupling is the size of eQVzz/h, for the isotope's tabulated quadrupole moment Q (Stone, IAEA, INDC(NDS)-0833, 2021).", "The gradient at Ni is less sure than the known error says. In our repeats of gradients over 0.3 × 10²¹ V/m² that passed our other checks, our DFT code's and VASP's sizes differed by over a quarter at 17 of 48 sites of Ni and 12 of 44 of Ir, against 4% of all others."], "caution": "Some of these results are doubtful; see the notes after them.", "values": {"sites": {"Ca": {"Vzz_1e21_V_per_m2": -0.64, "asymmetry": 0.0, "isotope": "43Ca", "quadrupole_coupling_size_MHz": 0.634, "highest_NQR_line_MHz": 0.136}, "Ni": {"Vzz_1e21_V_per_m2": 0.98, "asymmetry": 0.99, "isotope": "61Ni", "quadrupole_coupling_size_MHz": 3.83, "highest_NQR_line_MHz": 2.21}, "Ge": {"Vzz_1e21_V_per_m2": 10.6, "asymmetry": 0.0, "isotope": "73Ge", "quadrupole_coupling_size_MHz": 50.1, "highest_NQR_line_MHz": 8.35}, "As": {"Vzz_1e21_V_per_m2": 11.5, "asymmetry": 0.0, "Vzz_axis": "along c (towards a neighbouring Ge)", "isotope": "75As", "quadrupole_coupling_size_MHz": 86.2, "highest_NQR_line_MHz": 43.1}}}, "structure": {"cell": {"a": 4.05, "c": 9.936}, "sites": [["Ca", "2a", 0, 0, 0], ["Ni", "4b", 0, 0.5, 0.2493], ["Ge", "2a", 0, 0, 0.3672], ["As", "2a", 0, 0, 0.6301]], "relaxed_in": "r²SCAN", "starting_structure": "a calculated one from the Open Quantum Materials Database"}, "ground_state": {"method": "r²SCAN", "program": "our DFT code", "energy_above_hull_meV_per_atom": 14, "magnetic_order": "none"}, "notes_on_the_results": {"notes": ["By Löwdin's projections, As's p orbital along the axis of Vzz holds 1.15 electrons, and the two across it 1.37 each on average. These counts move charge from anions to cations, so they compare only between sites with like neighbours, and to about 0.03 electron. In our tests such counts followed large changes of a gradient, but not always those of about 10%.", "At Ca, Ni and Ge, a coarser mesh of k-points may change the gradient by up to a quarter, or by 0.04 × 10²¹ V/m² where it is small.", "Where the asymmetry is near 1, Vzz's sign and axis say little."]}, "run_times": {"this_property": ["Our DFT code, r²SCAN single point with electric field gradients, 2 runs (5 atoms): 31 s (2,304 k-points) and 56 s (4,800 k-points) on 4 vCPUs (AMD EPYC).", "Our DFT code, r²SCAN single point (5 atoms, 1,125 k-points): 23 s on 4 vCPUs (AMD EPYC).", "Together these used 7.3 vCPU-minutes."]}}